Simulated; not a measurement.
{"formula": "Sc2InAlC", "space_group": "P4/mmm", "property": "electric field gradients and quadrupole couplings", "method": {"name": "r²SCAN", "program": "dft", "known_error": "In our tests on 74 crystals, 83 quadrupole couplings of various elements lay typically 10% from the measured ones, and within 25% four times in five, though small ones can be far off."}, "notes": ["The gradients are for atoms at rest. Vzz is the tensor's principal value of largest size. A coupling is the size of eQVzz/h, for the isotope's tabulated quadrupole moment Q (Stone, IAEA, INDC(NDS)-0833, 2021).", "Spin–orbit coupling is left out, which can move the gradients at and beside In. In our tests it moved some heavy elements' by next to nothing, and Bi's in Bi₂Se₃ by over half."], "caution": "Some of these results are doubtful; see the notes after them.", "structure": {"cell": {"a": 4.606, "c": 4.008}, "sites": [["Sc", "2e", 0, 0.5, 0.5], ["In", "1a", 0, 0, 0], ["Al", "1c", 0.5, 0.5, 0], ["C", "1d", 0.5, 0.5, 0.5]], "relaxed_in": "r²SCAN", "starting_structure": "a calculated one from the Alexandria database"}, "values": {"sites": {"Sc": {"Vzz_1e21_V_per_m2": -7.9, "asymmetry": 0.16, "isotope": "45Sc", "quadrupole_coupling_size_MHz": 42.0, "highest_NQR_line_MHz": 8.98}, "In": {"Vzz_1e21_V_per_m2": -4.33, "asymmetry": 0.0, "isotope": "115In", "quadrupole_coupling_size_MHz": 80.8, "highest_NQR_line_MHz": 13.5}, "Al": {"Vzz_1e21_V_per_m2": -4.99, "asymmetry": 0.0, "Vzz_axis": "along c (towards a neighbouring C)", "isotope": "27Al", "quadrupole_coupling_size_MHz": 17.7, "highest_NQR_line_MHz": 5.3}, "C": {"Vzz_1e21_V_per_m2": 1.65, "asymmetry": 0.0}}}, "ground_state": {"method": "r²SCAN", "program": "dft", "energy_above_hull_meV_per_atom": 55, "magnetic_order": "none"}, "notes_on_the_results": {"notes": ["By Löwdin's projections, Al's p orbital along the axis of Vzz holds 0.63 electrons, and the two across it 0.68 each on average. These counts move charge from anions to cations, so they compare only between sites with like neighbours, and to about 0.03 electron. In our tests an imbalance of under 0.2 electron followed the gradient poorly.", "At Sc, In and C, a coarser mesh of k-points may change the gradient by up to a quarter, or by 0.04 × 10²¹ V/m² where it is small."]}, "run_times": {"this_property": ["r²SCAN single point with electric field gradients, 2 runs (5 atoms): 15 s (2,178 k-points) and 22 s (4,536 k-points) on 4 vCPUs (AMD EPYC).", "r²SCAN single point (5 atoms, 1,008 k-points): 9 s on 4 vCPUs (AMD EPYC).", "Together these used 3.1 vCPU-minutes."]}}